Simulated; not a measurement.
{"formula": "ZnS2", "space_group": "Pa-3", "property": "relaxed structure and ground state", "method": {"name": "r²SCAN", "program": "ABINIT 10.8.3", "in_general": "The crystal is relaxed with density functional theory in ABINIT, a plane-wave PAW code, using r²SCAN, a meta-GGA functional, with spin. DFT starts from a learned potential's guess (PET-MAD or PET-OMat) where that lies near the starting structure, and from the starting structure too where the guess goes far. A few collinear magnetic orders are tried wherever a moment survives, and the relaxation keeps the starting symmetry unless such an order lowers it. All this is at 0 K, for perfectly ordered crystals, without zero-point energy, spin–orbit coupling, a Hubbard U or long-range dispersion forces. ABINIT's PAW files are the JTH set, which was made with PBE."}, "values": {"volume_Å3_per_atom": 17.56, "density_g_per_cm3": 4.08, "formation_energy_eV_per_atom": -0.513, "band_gap_eV": 1.79, "least_direct_gap_eV": 1.98, "magnetic_order": "none"}, "structure": {"cell": {"a": 5.951}, "sites": [["Zn", "4a", 0, 0, 0], ["S", "8c", 0.3994, 0.3994, 0.3994]], "relaxed_in": "r²SCAN", "starting_structure": "a calculated one from the Materials Project", "before_relaxation": {"space_group": "Pa-3", "cell": {"a": 5.945}, "sites": [["Zn", "4a", 0, 0, 0], ["S", "8c", 0.3998, 0.3998, 0.3998]]}}, "notes_on_the_results": {"notes": ["Relaxed ZnS₂: space group Pa-3, 12 atoms in the primitive cell, 17.56 Å³ per atom, 4.08 g/cm³", "Neighbours: Zn has 6 S at 2.52 Å [ZnS₆ octahedron, angles 87 to 93°]. S has 1 S at 2.07 Å and 3 Zn at 2.52 Å.", "Formation energy: −0.513 eV per atom, from hcp Zn (space group P6_3/mmc) and orthorhombic S₈ (space group Fddd).", "Magnetism: no moments survive from a start with parallel spins.", "Band gap (r²SCAN): 1.79 eV, indirect, from Γ to a point near k = (0.23, 0.23, 0.23). The least direct gap is 1.98 eV, at Γ. Here k is in the reciprocal axes of the conventional cell."]}, "run_times": {"this_calculation": ["ABINIT, r²SCAN single point, 2 runs (12 atoms): 67 s (3×3×3 k-mesh, spin-polarised, light settings) and 1.9 min (5×5×5 k-mesh) on 16 vCPUs (AMD EPYC).", "The learned potential PET-OMat, finite-difference Hessian to precondition DFT's relaxation (12 atoms): 11 s on 4 vCPUs (AMD EPYC).", "ABINIT, r²SCAN relaxation (12 atoms, 3×3×3 k-mesh, 3 steps): 2.5 min on 16 vCPUs (AMD EPYC).", "ABINIT, r²SCAN single point with band energies (12 atoms, 54 k-points, bands at 41 k-points): 2.5 min on 16 vCPUs (AMD EPYC).", "Together these used 2.1 vCPU-hours."]}}